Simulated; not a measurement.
{"material": "RhGe on AlP(001)", "family": "semiconductors under one contact", "design": {"semiconductor": "AlP", "face": "(001)", "contact": "RhGe"}, "name": "RhGe on AlP(001)", "semiconductor": "AlP", "semiconductor_face": "(001)", "contact": "RhGe", "contact_structure": "MnP type", "contact_space_group": "Pnma", "spin": "none, so any magnetic order is left out", "terminating_element": null, "segregated_element": null, "method": "Periodic cells of alternating semiconductor and contact, each with two interfaces and its own orientation of the contact, which takes the strain. The learned potential PET-MAD chose each cell's endings and arrangement. Our DFT code then relaxed all but the semiconductor's middle in r²SCAN (PAW, 480 eV). A barrier joins r²SCAN's Fermi level to the bulk's HSE06 band edges through the electrostatic potential in that middle, with spin–orbit coupling in the valence edge. It and the interface energy are means of the cell's two interfaces. The interface energy is against the bulk semiconductor and the strained contact, whose strain energy is the learned potential's, at the chemical potentials given, which are in the middle of any range that is left free, and against the pure element for any added atoms. That with no reservoir has each cell at the potentials that favour it least, of those that the two crystals allow. A relaxation has settled once its forces are under 0.12 eV/Å and the next step promises under 0.03 eV, or once they are under 0.35 eV/Å and two steps have gained under 0.03 eV.", "check_against_measurements": {"summary": "The calculated electron barriers were compared with 84 published values, for cleanly laid metals and a few silicides on 16 semiconductors, and their difference between two semiconductors under one contact was 0.42 eV off (root mean square), or 0.38 eV without two partly finished cases. Diamond, SiC, GaN and ZnO were then set aside, as their barriers had been 0.6 to 1.2 eV off in separate checks of changing the contact, and on the other eleven it was 0.30 eV off, against 0.58 eV for predicting none, with barriers that were 0.16 eV too low on average, and nearly 0.4 eV on ZnS, ZnTe and CdTe. The difference between two contacts on one III–V crystal was worse than predicting none, and so was that between two nitrides or other such compounds on Si or Ge. On Ge, counting a later comparison, six of the seven contacts that were calculated under 0.35 eV measure 0.49 to 0.60. The ordered alloys, InAs, GaSb, AlSb, AlP, BP, BAs, BeTe, CdSe, the polar faces of CdS, compound contacts on any of these but Si and Ge, hole barriers, interface energies and the effect of changing the face are unchecked.", "properties": {"electron barrier": {"bar": "missed, with an error in a change of 0.42 eV, against a bar of 0.40 and 1.50 for predicting no change, once two partly finished cases are counted", "least_change_taken_as_resolved": "0.45 eV"}}, "failed": {"a barrier's change between two contacts on one III–V crystal": "an error in a change of 0.22 eV, against a bar of 0.40 and 0.17 for predicting no change", "a barrier's change between two nitrides or other such compounds on Si or Ge": "an error in a change of 0.36 eV, against a bar of 0.40 and 0.26 for predicting no change"}}, "notes": ["every interface is clean and at 0 K; the search lets the outer 3 to 4 Å of each crystal mix, which for a reactive metal can take up most or all of the contact, as that may be only 11 Å thick", "the search is short and can miss the lowest arrangement, and the barriers have no image lowering or band bending", "the k-mesh is shifted to leave out the zone's centre, so states at a band's very edge aren't sampled; a negative barrier means that the Fermi level lies in the band, and its size is rough", "VASP supplied the band edges' small steps from the k-mesh to the true extrema, and the spin–orbit shift"], "caution": "Some of these results are doubtful; see the notes after them.", "electron_barrier_eV": 0.76, "hole_barrier_eV": 1.5, "hse06_band_gap_eV": 2.26, "interface_energy_J_per_m2": 1.13, "interface_energy_with_no_reservoir_J_per_m2": 1.89, "values_are": "means over the cells", "cells_without_a_result": 0, "barrier_standard_error_eV": 0.1, "barrier_standard_error_is": "from the 0.14 eV by which such a contact's cells usually scatter", "chemical_potentials_against_the_elements_eV": {"Al": -0.75, "P": -0.75, "Rh": -0.56, "Ge": -0.56}, "cells": [{"contact_face": "(001)", "contact_strains_percent": [-1.2, -3.3], "area_angstrom2": 89.8, "formula": "Al49Ge50P53Rh62", "electron_barrier_eV": 0.71, "hole_barrier_eV": 1.55, "interface_energy_J_per_m2": 1.08, "rough_electron_barriers_at_the_semiconductors_upper_and_lower_faces_from_the_field_in_its_middle_eV": [0.78, 0.64], "depth_of_the_deepest_atom_whose_bonding_differs_from_the_bulks_angstrom": 5.5, "k_mesh": [6, 2, 1], "largest_force_eV_per_angstrom": 0.12, "relaxation_settled": true, "thickest_mixed_layer_angstrom": 2.0, "contact_atoms": 112, "contact_atoms_over_3.6_angstrom_from_the_semiconductors": 70, "structure_from_the_learned_potential": {"lattice_angstrom": [[3.869, 3.869, 0.0], [-11.608, 11.608, 0.0], [2.353, -2.184, 40.96]], "species": ["Rh", "Rh", "Rh", "Rh", "Rh", "Ge", "Ge", "Ge", "Ge", "Ge", "Ge", "Ge", "Ge", "Ge", "Ge", "Rh", "Rh", "Rh", "Rh", "Rh", "Rh", "Rh", "Rh", "Rh", "Rh", "P", "P", "P", "P", "P", "Rh", "Al", "Al", "Al", "Al", "Al", "Al", "Rh", "P", "P", "P", "P", "P", "P", "Al", "Al", "Al", "Al", "Al", "Al", "P", "P", "P", "P", "P", "P", "Al", "Al", "Al", "Al", "Al", "Al", "P", "P", "P", "P", "P", "P", "Al", "Al", "Al", "Al", "Al", "Al", "P", "P", "P", "P", "P", "P", "Al", "Al", "Al", "Al", "Al", "Al", "P", "P", "P", "P", "P", "P", "Al", "Al", "Al", "Al", "Al", "Al", "P", "P", "P", "P", "P", "P", "Al", "Al", "Al", "Al", "Al", "Al", "P", "P", "P", "P", "P", "P", "Al", "Al", "Al", "Al", "Al", "Al", "P", "P", "Al", "P", "P", "P", "P", "Rh", "Rh", "Rh", "Rh", "Rh", "Rh", "Rh", "Rh", "Rh", "Rh", "Ge", "Ge", "Ge", "Ge", "Ge", "Ge", "Ge", "Ge", "Ge", "Ge", "Rh", "Rh", "Rh", "Rh", "Rh", "Rh", "Rh", "Rh", "Rh", "Rh", "Ge", "Ge", "Ge", "Ge", "Ge", "Ge", "Ge", "Ge", "Ge", "Ge", "Rh", "Rh", "Rh", "Rh", "Rh", "Rh", "Rh", "Rh", "Rh", "Rh", "Ge", "Ge", "Ge", "Ge", "Ge", "Ge", "Ge", "Ge", "Ge", "Ge", "Rh", "Rh", "Rh", "Rh", "Rh", "Rh", "Rh", "Rh", "Rh", "Rh", "Ge", "Ge", "Ge", "Ge", "Ge", "Ge", "Ge", "Ge", "Ge", "Ge", "Rh", "Rh", "Rh", "Rh", "Rh"], "cartesian_positions_angstrom": [[-0.655, 8.257, -14.556], [-5.274, 12.858, -14.541], [-2.854, 10.498, -14.493], [-7.531, 15.138, -14.37], [1.735, 5.802, -14.439], [-5.217, 10.526, -13.676], [1.689, 3.503, -13.455], [-0.641, 5.884, -13.629], [-2.882, 8.212, -13.508], [-7.486, 12.83, -13.43], [-7.872, 10.132, -12.926], [-3.235, 5.564, -12.91], [-1.165, 3.147, -12.641], [-5.552, 7.812, -12.665], [-10.228, 12.41, -12.499], [-4.021, 11.684, -11.808], [2.902, 4.584, -11.541], [0.318, 7.211, -11.796], [-1.774, 9.435, -11.625], [-6.334, 13.926, -11.41], [-5.996, 9.856, -11.348], [-8.137, 11.854, -11.236], [-3.528, 7.357, -11.26], [-1.447, 5.137, -11.207], [0.758, 2.916, -11.159], [-8.558, 14.045, -10.657], [0.815, 5.276, -10.629], [-3.846, 9.663, -10.482], [-8.022, 9.606, -10.319], [-3.756, 5.166, -10.323], [-11.528, 11.407, -8.982], [-1.279, 2.009, -9.125], [-1.948, 9.627, -9.026], [1.59, 2.002, -8.794], [-5.775, 9.667, -8.905], [-5.933, 13.511, -8.83], [-1.975, 5.753, -8.791], [-0.022, 4.165, -8.758], [2.022, 3.995, -7.529], [-2.044, 3.738, -7.502], [-5.792, 7.698, -7.612], [-1.984, 7.754, -7.56], [-9.599, 11.654, -7.47], [-5.806, 11.569, -7.515], [-3.837, 11.6, -6.174], [-7.686, 11.604, -6.112], [-3.942, 3.866, -6.14], [-3.898, 7.737, -6.166], [0.056, 0.001, -6.122], [-0.082, 3.884, -6.144], [-7.738, 9.673, -4.788], [-7.738, 13.542, -4.788], [-3.869, 5.804, -4.788], [-3.869, 9.673, -4.788], [0.0, 1.935, -4.788], [0.0, 5.804, -4.788], [-1.935, 9.673, -3.42], [-5.804, 9.673, -3.42], [1.935, 5.804, -3.42], [-1.935, 5.804, -3.42], [-5.804, 13.542, -3.42], [-9.673, 13.542, -3.42], [-5.804, 7.738, -2.052], [-5.804, 11.608, -2.052], [-1.935, 3.869, -2.052], [-1.935, 7.738, -2.052], [-9.673, 11.608, -2.052], [1.935, 3.869, -2.052], [-3.869, 3.869, -0.684], [-3.869, 7.738, -0.684], [0.0, 0.0, -0.684], [0.0, 3.869, -0.684], [-7.738, 7.738, -0.684], [-7.738, 11.608, -0.684], [-3.869, 5.804, 0.684], [-3.869, 9.673, 0.684], [0.0, 1.935, 0.684], [0.0, 5.804, 0.684], [-7.738, 9.673, 0.684], [-7.738, 13.542, 0.684], [1.935, 5.804, 2.052], [-1.935, 5.804, 2.052], [-5.804, 13.542, 2.052], [1.935, 1.935, 2.052], [-5.804, 5.804, 2.052], [-5.804, 9.673, 2.052], [-1.935, 3.869, 3.42], [-1.935, 7.738, 3.42], [-9.673, 11.608, 3.42], [1.935, 3.869, 3.42], [-5.804, 7.738, 3.42], [-5.804, 11.608, 3.42], [0.0, 0.0, 4.788], [0.0, 3.869, 4.788], [-7.738, 7.738, 4.788], [-7.738, 11.608, 4.788], [-3.869, 3.869, 4.788], [-3.869, 7.738, 4.788], [0.009, 1.94, 6.224], [0.039, 5.79, 6.211], [-7.802, 9.686, 6.125], [-7.762, 13.55, 6.157], [-3.82, 5.787, 6.186], [-3.875, 9.672, 6.093], [-5.828, 9.722, 7.378], [-1.956, 9.609, 7.444], [-9.717, 9.728, 7.522], [-9.643, 13.529, 7.591], [-1.879, 5.746, 7.615], [-1.914, 1.937, 7.652], [-5.929, 7.762, 8.63], [-5.896, 11.61, 8.781], [-1.997, 7.726, 8.882], [2.103, 3.83, 9.011], [-9.624, 11.593, 9.013], [-1.908, 3.868, 9.076], [-4.115, 7.672, 10.022], [-3.927, 11.633, 10.006], [0.137, 3.833, 10.239], [-7.661, 11.489, 10.343], [-11.49, 11.599, 10.485], [-1.694, 8.288, 11.158], [-3.678, 9.693, 11.221], [-0.077, 5.997, 11.466], [-2.462, 4.034, 11.494], [-7.196, 13.386, 11.801], [0.048, 1.924, 11.938], [-7.418, 8.974, 11.99], [-4.443, 6.607, 12.121], [-2.161, 6.294, 12.651], [-7.216, 11.144, 12.746], [-0.257, 4.113, 12.745], [-5.228, 8.83, 12.71], [-9.355, 13.164, 12.769], [-11.444, 11.437, 13.096], [-2.037, 2.079, 13.178], [-4.276, 4.562, 13.284], [-9.268, 9.35, 13.316], [-2.896, 10.494, 13.313], [1.785, 3.62, 14.136], [-5.218, 10.846, 14.159], [-2.83, 8.228, 14.181], [-0.491, 5.97, 14.392], [-7.601, 12.942, 14.459], [-10.246, 12.55, 15.019], [-0.902, 3.268, 15.058], [-5.638, 8.018, 15.057], [-7.925, 10.33, 15.141], [-3.202, 5.619, 15.216], [-0.927, 0.939, 15.982], [-5.614, 5.669, 15.986], [-7.947, 7.994, 16.013], [-3.162, 3.262, 16.067], [-10.269, 10.328, 16.086], [-3.701, 7.632, 16.504], [-5.991, 9.918, 16.596], [-8.356, 12.257, 16.698], [1.028, 2.867, 16.552], [-1.233, 5.176, 16.668], [-3.644, 9.941, 17.527], [-5.967, 12.24, 17.567], [-8.298, 14.572, 17.623], [1.075, 5.21, 17.586], [-1.306, 7.597, 17.472], [-4.858, 6.415, 18.307], [-7.155, 8.723, 18.369], [-9.509, 11.015, 18.446], [-0.16, 1.72, 18.35], [-2.487, 4.044, 18.454], [-4.814, 8.734, 19.299], [-7.156, 11.058, 19.33], [-9.468, 13.361, 19.375], [-0.109, 4.013, 19.341], [-2.538, 6.46, 19.248], [-6.754, 6.805, 19.883], [-9.061, 9.089, 19.903], [-11.42, 11.449, 19.943], [-2.042, 2.082, 19.916], [-4.476, 4.522, 19.834], [-2.915, 8.333, 20.828], [-5.229, 10.626, 20.838], [-7.531, 12.965, 20.874], [1.741, 3.644, 20.916], [-0.584, 6.005, 20.736], [-5.585, 7.98, 21.684], [-7.889, 10.315, 21.65], [-10.174, 12.587, 21.716], [-0.908, 3.305, 21.708], [-3.247, 5.684, 21.586], [-5.557, 5.621, 22.594], [-7.968, 8.012, 22.616], [-10.2, 10.236, 22.666], [-0.886, 0.93, 22.657], [-3.304, 3.356, 22.528], [-3.632, 7.561, 23.168], [-6.003, 9.922, 23.179], [-8.267, 12.168, 23.243], [1.016, 2.889, 23.231], [-1.358, 5.292, 23.104], [-3.62, 9.93, 24.051], [-5.967, 12.203, 24.236], [-8.264, 14.5, 24.178], [1.006, 5.292, 24.029], [-1.304, 7.594, 24.123], [-4.797, 6.389, 24.966], [-7.204, 8.733, 24.939], [-9.446, 10.983, 25.027], [-0.189, 1.706, 25.005], [-2.529, 4.074, 24.845], [-4.872, 8.788, 25.801], [-7.1, 11.001, 26.045], [-9.46, 13.31, 25.952], [-0.218, 4.14, 25.793], [-2.425, 6.354, 25.9]]}, "structure_relaxed_in_r2scan": {"lattice_angstrom": [[3.869, 3.869, 0.0], [-11.608, 11.608, 0.0], [2.393, -2.124, 40.961]], "species": ["Rh", "Rh", "Rh", "Rh", "Rh", "Ge", "Ge", "Ge", "Ge", "Ge", "Ge", "Ge", "Ge", "Ge", "Ge", "Rh", "Rh", "Rh", "Rh", "Rh", "Rh", "Rh", "Rh", "Rh", "Rh", "P", "P", "P", "P", "P", "Rh", "Al", "Al", "Al", "Al", "Al", "Al", "Rh", "P", "P", "P", "P", "P", "P", "Al", "Al", "Al", "Al", "Al", "Al", "P", "P", "P", "P", "P", "P", "Al", "Al", "Al", "Al", "Al", "Al", "P", "P", "P", "P", "P", "P", "Al", "Al", "Al", "Al", "Al", "Al", "P", "P", "P", "P", "P", "P", "Al", "Al", "Al", "Al", "Al", "Al", "P", "P", "P", "P", "P", "P", "Al", "Al", "Al", "Al", "Al", "Al", "P", "P", "P", "P", "P", "P", "Al", "Al", "Al", "Al", "Al", "Al", "P", "P", "P", "P", "P", "P", "Al", "Al", "Al", "Al", "Al", "Al", "P", "P", "Al", "P", "P", "P", "P", "Rh", "Rh", "Rh", "Rh", "Rh", "Rh", "Rh", "Rh", "Rh", "Rh", "Ge", "Ge", "Ge", "Ge", "Ge", "Ge", "Ge", "Ge", "Ge", "Ge", "Rh", "Rh", "Rh", "Rh", "Rh", "Rh", "Rh", "Rh", "Rh", "Rh", "Ge", "Ge", "Ge", "Ge", "Ge", "Ge", "Ge", "Ge", "Ge", "Ge", "Rh", "Rh", "Rh", "Rh", "Rh", "Rh", "Rh", "Rh", "Rh", "Rh", "Ge", "Ge", "Ge", "Ge", "Ge", "Ge", "Ge", "Ge", "Ge", "Ge", "Rh", "Rh", "Rh", "Rh", "Rh", "Rh", "Rh", "Rh", "Rh", "Rh", "Ge", "Ge", "Ge", "Ge", "Ge", "Ge", "Ge", "Ge", "Ge", "Ge", "Rh", "Rh", "Rh", "Rh", "Rh"], "cartesian_positions_angstrom": [[-0.706, 8.245, -14.518], [-5.269, 12.766, -14.546], [-2.972, 10.501, -14.53], [-7.544, 15.075, -14.345], [1.701, 5.784, -14.388], [-5.288, 10.454, -13.644], [1.652, 3.443, -13.534], [-0.688, 5.891, -13.625], [-2.974, 8.211, -13.559], [-7.492, 12.754, -13.513], [-7.891, 10.084, -12.92], [-3.286, 5.582, -12.874], [-1.14, 3.207, -12.652], [-5.665, 7.754, -12.729], [-10.206, 12.352, -12.532], [-4.127, 11.698, -11.841], [2.799, 4.569, -11.639], [0.341, 7.185, -11.795], [-1.794, 9.359, -11.661], [-6.314, 13.908, -11.51], [-5.99, 9.718, -11.296], [-8.046, 11.839, -11.217], [-3.751, 7.438, -11.225], [-1.483, 5.164, -11.163], [0.773, 2.731, -11.128], [-8.525, 14.057, -10.734], [0.772, 5.185, -10.668], [-3.811, 9.775, -10.463], [-8.024, 9.61, -10.286], [-3.752, 5.19, -10.322], [-11.436, 11.478, -9.138], [-1.25, 2.033, -9.22], [-1.924, 9.636, -9.022], [1.666, 2.021, -8.784], [-5.748, 9.664, -8.87], [-5.954, 13.521, -8.85], [-1.99, 5.749, -8.755], [-0.015, 4.138, -8.733], [2.099, 4.042, -7.602], [-2.031, 3.722, -7.504], [-5.788, 7.691, -7.586], [-1.966, 7.765, -7.556], [-9.651, 11.652, -7.458], [-5.814, 11.588, -7.517], [-3.849, 11.606, -6.177], [-7.709, 11.604, -6.133], [-3.92, 3.86, -6.148], [-3.884, 7.737, -6.166], [0.032, -0.0, -6.106], [-0.073, 3.891, -6.162], [-7.738, 9.673, -4.788], [-7.738, 13.542, -4.788], [-3.869, 5.804, -4.788], [-3.869, 9.673, -4.788], [0.0, 1.935, -4.788], [0.0, 5.804, -4.788], [-1.935, 9.673, -3.42], [-5.804, 9.673, -3.42], [1.935, 5.804, -3.42], [-1.935, 5.804, -3.42], [-5.804, 13.542, -3.42], [-9.673, 13.542, -3.42], [-5.804, 7.738, -2.052], [-5.804, 11.608, -2.052], [-1.935, 3.869, -2.052], [-1.935, 7.738, -2.052], [-9.673, 11.608, -2.052], [1.935, 3.869, -2.052], [-3.869, 3.869, -0.684], [-3.869, 7.738, -0.684], [0.0, 0.0, -0.684], [0.0, 3.869, -0.684], [-7.738, 7.738, -0.684], [-7.738, 11.608, -0.684], [-3.869, 5.804, 0.684], [-3.869, 9.673, 0.684], [0.0, 1.935, 0.684], [0.0, 5.804, 0.684], [-7.738, 9.673, 0.684], [-7.738, 13.542, 0.684], [1.935, 5.804, 2.052], [-1.935, 5.804, 2.052], [-5.804, 13.542, 2.052], [1.935, 1.935, 2.052], [-5.804, 5.804, 2.052], [-5.804, 9.673, 2.052], [-1.935, 3.869, 3.42], [-1.935, 7.738, 3.42], [-9.673, 11.608, 3.42], [1.935, 3.869, 3.42], [-5.804, 7.738, 3.42], [-5.804, 11.608, 3.42], [0.0, 0.0, 4.788], [0.0, 3.869, 4.788], [-7.738, 7.738, 4.788], [-7.738, 11.608, 4.788], [-3.869, 3.869, 4.788], [-3.869, 7.738, 4.788], [0.01, 1.934, 6.208], [0.041, 5.787, 6.201], [-7.794, 9.685, 6.125], [-7.753, 13.544, 6.153], [-3.82, 5.782, 6.179], [-3.87, 9.674, 6.089], [-5.819, 9.711, 7.386], [-1.955, 9.601, 7.451], [-9.708, 9.711, 7.527], [-9.643, 13.502, 7.577], [-1.876, 5.732, 7.607], [-1.909, 1.911, 7.638], [-5.913, 7.752, 8.637], [-5.873, 11.599, 8.79], [-2.032, 7.71, 8.866], [2.121, 3.797, 8.986], [-9.624, 11.576, 9.009], [-1.888, 3.837, 9.049], [-4.12, 7.658, 10.067], [-3.905, 11.578, 10.019], [0.156, 3.772, 10.205], [-7.648, 11.483, 10.32], [-11.49, 11.56, 10.481], [-1.636, 8.251, 11.14], [-3.601, 9.651, 11.253], [-0.127, 5.994, 11.382], [-2.466, 4.026, 11.435], [-7.233, 13.384, 11.813], [-0.146, 1.855, 11.915], [-7.467, 8.996, 11.956], [-4.467, 6.598, 12.145], [-2.153, 6.227, 12.602], [-7.265, 11.152, 12.714], [-0.188, 4.093, 12.673], [-5.263, 8.845, 12.668], [-9.442, 13.37, 12.705], [-11.406, 11.471, 13.146], [-2.14, 2.207, 13.207], [-4.258, 4.517, 13.28], [-9.301, 9.349, 13.352], [-2.861, 10.44, 13.33], [1.796, 3.708, 14.183], [-5.228, 10.843, 14.144], [-2.817, 8.202, 14.21], [-0.513, 5.975, 14.374], [-7.652, 12.963, 14.414], [-10.266, 12.636, 15.05], [-0.886, 3.331, 15.039], [-5.637, 8.04, 15.051], [-7.949, 10.363, 15.163], [-3.238, 5.62, 15.24], [-0.946, 1.02, 15.99], [-5.628, 5.69, 15.98], [-7.943, 7.993, 15.983], [-3.132, 3.269, 16.033], [-10.315, 10.388, 16.045], [-3.71, 7.649, 16.517], [-5.99, 9.929, 16.571], [-8.381, 12.309, 16.669], [1.008, 2.946, 16.591], [-1.227, 5.213, 16.644], [-3.634, 9.972, 17.514], [-5.977, 12.29, 17.526], [-8.303, 14.63, 17.618], [1.073, 5.273, 17.615], [-1.278, 7.633, 17.465], [-4.864, 6.416, 18.331], [-7.192, 8.758, 18.355], [-9.53, 11.032, 18.406], [-0.157, 1.751, 18.393], [-2.494, 4.053, 18.418], [-4.843, 8.764, 19.256], [-7.187, 11.109, 19.293], [-9.453, 13.37, 19.363], [-0.135, 4.051, 19.332], [-2.507, 6.442, 19.224], [-6.788, 6.838, 19.864], [-9.094, 9.141, 19.907], [-11.407, 11.454, 19.966], [-2.068, 2.113, 19.94], [-4.444, 4.503, 19.85], [-2.925, 8.34, 20.764], [-5.26, 10.659, 20.811], [-7.544, 12.979, 20.903], [1.731, 3.656, 20.91], [-0.601, 6.004, 20.77], [-5.588, 8.04, 21.62], [-7.878, 10.347, 21.652], [-10.167, 12.626, 21.735], [-0.89, 3.34, 21.703], [-3.237, 5.715, 21.598], [-5.589, 5.682, 22.523], [-7.948, 8.023, 22.578], [-10.196, 10.273, 22.681], [-0.895, 0.966, 22.652], [-3.277, 3.358, 22.53], [-3.666, 7.627, 23.122], [-5.99, 9.931, 23.191], [-8.257, 12.192, 23.279], [1.01, 2.92, 23.259], [-1.341, 5.292, 23.132], [-3.62, 9.963, 24.041], [-5.941, 12.23, 24.208], [-8.254, 14.548, 24.18], [1.019, 5.318, 24.059], [-1.325, 7.626, 24.044], [-4.826, 6.391, 24.859], [-7.19, 8.714, 24.936], [-9.45, 11.01, 25.064], [-0.218, 1.729, 25.022], [-2.566, 4.086, 24.858], [-4.823, 8.736, 25.79], [-7.074, 11.0, 26.018], [-9.477, 13.373, 25.957], [-0.239, 4.179, 25.818], [-2.489, 6.408, 25.834]]}}, {"contact_face": "(001)", "contact_strains_percent": [0.2, -4.6], "area_angstrom2": 89.8, "formula": "Al47Ge50P48Rh62", "electron_barrier_eV": 0.8, "hole_barrier_eV": 1.45, "interface_energy_J_per_m2": 1.17, "rough_electron_barriers_at_the_semiconductors_upper_and_lower_faces_from_the_field_in_its_middle_eV": [0.67, 0.94], "depth_of_the_deepest_atom_whose_bonding_differs_from_the_bulks_angstrom": 4.1, "k_mesh": [4, 4, 1], "largest_force_eV_per_angstrom": 0.09, "relaxation_settled": true, "thickest_mixed_layer_angstrom": 1.1, "contact_atoms": 112, "contact_atoms_over_3.6_angstrom_from_the_semiconductors": 74, "structure_from_the_learned_potential": {"lattice_angstrom": [[3.869, 7.738, 0.0], [-7.738, 7.738, 0.0], [0.542, -3.158, 39.514]], "species": ["Ge", "Ge", "Ge", "Ge", "Ge", "Ge", "Ge", "Ge", "Ge", "Ge", "Rh", "Rh", "Rh", "Rh", "Rh", "Rh", "Rh", "Rh", "Rh", "Rh", "P", "P", "P", "P", "P", "P", "Rh", "Al", "Al", "Al", "Al", "Al", "Al", "P", "P", "P", "P", "P", "P", "Al", "Al", "Al", "Al", "Al", "Al", "P", "P", "P", "P", "P", "P", "Al", "Al", "Al", "Al", "Al", "Al", "P", "P", "P", "P", "P", "P", "Al", "Al", "Al", "Al", "Al", "Al", "P", "P", "P", "P", "P", "P", "Al", "Al", "Al", "Al", "Al", "Al", "P", "P", "P", "P", "P", "P", "Al", "Al", "Al", "Al", "Al", "Al", "P", "P", "P", "P", "P", "P", "Al", "Al", "Al", "Al", "Al", "Al", "P", "P", "P", "P", "P", "P", "Rh", "Al", "Al", "Al", "Al", "Al", "Rh", "Rh", "Rh", "Rh", "Rh", "Rh", "Rh", "Rh", "Rh", "Rh", "Ge", "Ge", "Ge", "Ge", "Ge", "Ge", "Ge", "Ge", "Ge", "Ge", "Rh", "Rh", "Rh", "Rh", "Rh", "Rh", "Rh", "Rh", "Rh", "Rh", "Ge", "Ge", "Ge", "Ge", "Ge", "Ge", "Ge", "Ge", "Ge", "Ge", "Rh", "Rh", "Rh", "Rh", "Rh", "Rh", "Rh", "Rh", "Rh", "Rh", "Ge", "Ge", "Ge", "Ge", "Ge", "Ge", "Ge", "Ge", "Ge", "Ge", "Rh", "Rh", "Rh", "Rh", "Rh", "Rh", "Rh", "Rh", "Rh", "Rh", "Ge", "Ge", "Ge", "Ge", "Ge", "Ge", "Ge", "Ge", "Ge", "Ge", "Rh", "Rh", "Rh", "Rh", "Rh", "Rh", "Rh", "Rh", "Rh", "Rh"], "cartesian_positions_angstrom": [[-0.366, 10.455, -13.664], [-4.971, 5.86, -13.656], [1.163, 4.285, -13.619], [0.291, 7.358, -13.599], [-5.839, 8.945, -13.537], [2.81, 6.482, -12.979], [-4.068, 11.187, -12.826], [2.18, 9.475, -12.806], [-2.436, 4.831, -12.683], [-3.385, 8.014, -12.787], [-2.711, 13.099, -11.985], [-1.982, 9.951, -11.964], [0.268, 0.475, -11.838], [-1.307, 7.044, -11.766], [-0.305, 3.713, -11.79], [2.27, 4.876, -11.28], [-5.028, 9.629, -11.193], [1.355, 7.692, -11.238], [0.721, 10.608, -11.191], [-3.812, 5.854, -10.807], [-1.289, 11.775, -10.758], [-0.521, 8.819, -10.453], [0.404, 2.133, -10.301], [0.042, 5.592, -10.467], [-3.847, 14.168, -10.269], [-3.77, 8.037, -10.25], [-3.184, 11.456, -9.636], [-1.781, 2.01, -9.174], [-2.013, 5.766, -9.07], [-1.767, 13.636, -8.957], [1.932, 5.848, -8.894], [-2.175, 9.37, -8.856], [-5.487, 9.792, -8.755], [-5.772, 7.79, -7.498], [1.922, 7.844, -7.634], [-1.922, 3.846, -7.636], [-1.979, 11.612, -7.54], [1.965, 3.967, -7.442], [-1.928, 7.556, -7.435], [-0.024, 0.009, -6.181], [-0.046, 3.874, -6.163], [0.034, 7.74, -6.159], [0.034, 11.59, -6.223], [-3.86, 7.718, -6.114], [-3.835, 11.626, -6.106], [0.0, 1.935, -4.788], [0.0, 5.804, -4.788], [0.0, 9.673, -4.788], [-3.869, 5.804, -4.788], [-3.869, 9.673, -4.788], [-3.869, 13.542, -4.788], [-5.804, 5.804, -3.42], [-5.804, 9.673, -3.42], [1.935, 5.804, -3.42], [1.935, 9.673, -3.42], [-1.935, 5.804, -3.42], [-1.935, 9.673, -3.42], [-5.804, 7.738, -2.052], [-5.804, 11.608, -2.052], [1.935, 7.738, -2.052], [-1.935, 3.869, -2.052], [-1.935, 7.738, -2.052], [-1.935, 11.608, -2.052], [0.0, 11.608, -0.684], [-3.869, 7.738, -0.684], [-3.869, 11.608, -0.684], [0.0, 0.0, -0.684], [0.0, 3.869, -0.684], [0.0, 7.738, -0.684], [-3.869, 5.804, 0.684], [-3.869, 9.673, 0.684], [-3.869, 13.542, 0.684], [0.0, 1.935, 0.684], [0.0, 5.804, 0.684], [0.0, 9.673, 0.684], [1.935, 9.673, 2.052], [-1.935, 5.804, 2.052], [-1.935, 9.673, 2.052], [-1.935, 13.542, 2.052], [-5.804, 9.673, 2.052], [1.935, 5.804, 2.052], [-1.935, 3.869, 3.42], [-1.935, 7.738, 3.42], [-1.935, 11.608, 3.42], [-5.804, 7.738, 3.42], [-5.804, 11.608, 3.42], [1.935, 7.738, 3.42], [0.0, 0.0, 4.788], [0.0, 3.869, 4.788], [0.0, 7.738, 4.788], [-3.869, 3.869, 4.788], [-3.869, 7.738, 4.788], [-3.869, 11.608, 4.788], [-0.026, 1.924, 6.194], [0.01, 5.801, 6.171], [0.075, 9.676, 6.182], [-3.956, 5.788, 6.119], [-3.824, 9.684, 6.171], [-3.9, 13.563, 6.188], [-2.003, 5.67, 7.411], [-5.792, 9.648, 7.487], [-5.84, 5.856, 7.535], [-1.849, 9.73, 7.502], [1.915, 5.91, 7.62], [1.947, 9.659, 7.68], [-2.056, 7.682, 8.612], [-5.655, 11.595, 8.803], [-2.007, 3.886, 8.99], [-5.985, 7.915, 9.179], [1.976, 7.782, 9.199], [-1.512, 11.262, 9.403], [-5.639, 5.724, 9.878], [0.095, 4.076, 10.064], [-0.384, 7.235, 10.161], [-3.264, 9.439, 10.28], [-4.033, 12.844, 10.362], [-3.088, 6.432, 10.525], [-3.889, 15.379, 10.525], [-3.568, 3.991, 10.776], [-5.309, 10.888, 11.166], [-4.908, 7.942, 11.218], [1.05, 8.913, 11.263], [1.592, 6.055, 11.256], [-2.432, 11.304, 11.634], [-1.143, 5.426, 11.789], [-0.354, 2.416, 11.844], [-1.94, 8.28, 11.986], [-5.403, 5.813, 12.507], [-0.507, 10.217, 12.681], [-6.182, 9.123, 12.802], [0.911, 4.3, 12.805], [0.158, 7.285, 12.877], [2.842, 6.434, 13.353], [-2.85, 4.713, 13.32], [-4.233, 11.057, 13.419], [-3.694, 7.897, 13.583], [1.945, 9.442, 13.541], [-3.006, 13.007, 14.387], [0.058, 0.616, 14.522], [-0.781, 3.838, 14.496], [-1.545, 6.807, 14.545], [-2.271, 9.92, 14.457], [1.995, 4.583, 15.049], [1.248, 7.558, 15.095], [0.442, 10.666, 15.046], [-4.18, 5.918, 14.971], [-5.027, 9.317, 15.086], [0.688, 2.562, 16.033], [-0.048, 5.602, 16.069], [-0.818, 8.664, 16.023], [-1.597, 11.741, 16.018], [-6.173, 7.113, 15.974], [-4.078, 12.752, 16.778], [2.892, 8.093, 16.84], [-1.796, 3.463, 16.806], [-2.585, 6.517, 16.793], [-3.325, 9.647, 16.802], [-5.372, 10.748, 17.771], [1.617, 6.07, 17.784], [0.829, 9.158, 17.771], [-3.824, 4.511, 17.767], [-4.589, 7.615, 17.738], [-0.348, 2.231, 18.372], [-1.116, 5.308, 18.388], [-1.886, 8.378, 18.356], [-2.653, 11.49, 18.355], [-3.409, 14.564, 18.359], [0.926, 4.235, 19.34], [0.16, 7.321, 19.331], [-0.617, 10.406, 19.325], [-5.245, 5.777, 19.321], [-6.037, 8.877, 19.301], [-4.31, 11.007, 20.093], [2.666, 6.357, 20.1], [1.88, 9.451, 20.114], [-2.769, 4.808, 20.114], [-3.536, 7.912, 20.098], [-3.03, 13.02, 21.051], [0.06, 0.638, 21.056], [-0.73, 3.752, 21.077], [-1.492, 6.85, 21.069], [-2.262, 9.934, 21.059], [1.984, 4.519, 21.656], [1.227, 7.601, 21.677], [0.451, 10.704, 21.685], [-4.196, 6.07, 21.663], [-4.979, 9.169, 21.645], [0.697, 2.482, 22.605], [-0.055, 5.586, 22.632], [-0.803, 8.692, 22.629], [-1.583, 11.782, 22.617], [-6.233, 7.134, 22.608], [-4.081, 12.738, 23.362], [2.881, 8.08, 23.406], [-1.777, 3.452, 23.43], [-2.545, 6.582, 23.386], [-3.326, 9.648, 23.379], [-5.39, 10.729, 24.308], [1.62, 6.002, 24.376], [0.857, 9.145, 24.396], [-3.834, 4.59, 24.395], [-4.595, 7.632, 24.352], [-0.344, 2.175, 25.027], [-1.14, 5.312, 24.951], [-1.874, 8.42, 24.948], [-2.65, 11.506, 24.932], [-3.422, 14.559, 24.967]]}, "structure_relaxed_in_r2scan": {"lattice_angstrom": [[3.869, 7.738, 0.0], [-7.738, 7.738, 0.0], [0.401, -3.058, 39.522]], "species": ["Ge", "Ge", "Ge", "Ge", "Ge", "Ge", "Ge", "Ge", "Ge", "Ge", "Rh", "Rh", "Rh", "Rh", "Rh", "Rh", "Rh", "Rh", "Rh", "Rh", "P", "P", "P", "P", "P", "P", "Rh", "Al", "Al", "Al", "Al", "Al", "Al", "P", "P", "P", "P", "P", "P", "Al", "Al", "Al", "Al", "Al", "Al", "P", "P", "P", "P", "P", "P", "Al", "Al", "Al", "Al", "Al", "Al", "P", "P", "P", "P", "P", "P", "Al", "Al", "Al", "Al", "Al", "Al", "P", "P", "P", "P", "P", "P", "Al", "Al", "Al", "Al", "Al", "Al", "P", "P", "P", "P", "P", "P", "Al", "Al", "Al", "Al", "Al", "Al", "P", "P", "P", "P", "P", "P", "Al", "Al", "Al", "Al", "Al", "Al", "P", "P", "P", "P", "P", "P", "Rh", "Al", "Al", "Al", "Al", "Al", "Rh", "Rh", "Rh", "Rh", "Rh", "Rh", "Rh", "Rh", "Rh", "Rh", "Ge", "Ge", "Ge", "Ge", "Ge", "Ge", "Ge", "Ge", "Ge", "Ge", "Rh", "Rh", "Rh", "Rh", "Rh", "Rh", "Rh", "Rh", "Rh", "Rh", "Ge", "Ge", "Ge", "Ge", "Ge", "Ge", "Ge", "Ge", "Ge", "Ge", "Rh", "Rh", "Rh", "Rh", "Rh", "Rh", "Rh", "Rh", "Rh", "Rh", "Ge", "Ge", "Ge", "Ge", "Ge", "Ge", "Ge", "Ge", "Ge", "Ge", "Rh", "Rh", "Rh", "Rh", "Rh", "Rh", "Rh", "Rh", "Rh", "Rh", "Ge", "Ge", "Ge", "Ge", "Ge", "Ge", "Ge", "Ge", "Ge", "Ge", "Rh", "Rh", "Rh", "Rh", "Rh", "Rh", "Rh", "Rh", "Rh", "Rh"], "cartesian_positions_angstrom": [[-0.181, 10.417, -13.718], [-4.838, 5.785, -13.609], [1.296, 4.151, -13.684], [0.462, 7.267, -13.685], [-5.708, 8.846, -13.559], [2.955, 6.318, -13.013], [-3.903, 11.006, -12.824], [2.238, 9.371, -12.812], [-2.342, 4.824, -12.725], [-3.165, 7.889, -12.779], [-2.628, 12.981, -11.948], [-1.788, 9.892, -11.997], [0.326, 0.378, -11.867], [-1.079, 6.96, -11.814], [-0.202, 3.673, -11.827], [2.401, 4.75, -11.262], [-5.226, 9.708, -11.151], [1.556, 7.435, -11.19], [0.887, 10.68, -11.198], [-3.765, 5.946, -10.875], [-1.104, 11.724, -10.748], [-0.271, 8.771, -10.502], [0.275, 2.043, -10.326], [0.15, 5.51, -10.482], [-3.861, 14.127, -10.302], [-3.896, 8.135, -10.271], [-3.001, 11.357, -9.647], [-1.875, 1.972, -9.075], [-2.006, 5.737, -9.113], [-1.718, 13.648, -9.014], [1.935, 5.886, -8.873], [-2.064, 9.23, -9.025], [-5.551, 9.781, -8.732], [-5.772, 7.774, -7.508], [1.944, 7.832, -7.552], [-1.92, 3.858, -7.617], [-1.985, 11.662, -7.566], [1.949, 3.98, -7.448], [-1.916, 7.53, -7.461], [0.003, 0.006, -6.162], [-0.046, 3.876, -6.158], [0.021, 7.738, -6.151], [0.01, 11.588, -6.24], [-3.851, 7.718, -6.134], [-3.84, 11.631, -6.124], [0.0, 1.935, -4.788], [0.0, 5.804, -4.788], [0.0, 9.673, -4.788], [-3.869, 5.804, -4.788], [-3.869, 9.673, -4.788], [-3.869, 13.542, -4.788], [-5.804, 5.804, -3.42], [-5.804, 9.673, -3.42], [1.935, 5.804, -3.42], [1.935, 9.673, -3.42], [-1.935, 5.804, -3.42], [-1.935, 9.673, -3.42], [-5.804, 7.738, -2.052], [-5.804, 11.608, -2.052], [1.935, 7.738, -2.052], [-1.935, 3.869, -2.052], [-1.935, 7.738, -2.052], [-1.935, 11.608, -2.052], [0.0, 11.608, -0.684], [-3.869, 7.738, -0.684], [-3.869, 11.608, -0.684], [0.0, 0.0, -0.684], [0.0, 3.869, -0.684], [0.0, 7.738, -0.684], [-3.869, 5.804, 0.684], [-3.869, 9.673, 0.684], [-3.869, 13.542, 0.684], [0.0, 1.935, 0.684], [0.0, 5.804, 0.684], [0.0, 9.673, 0.684], [1.935, 9.673, 2.052], [-1.935, 5.804, 2.052], [-1.935, 9.673, 2.052], [-1.935, 13.542, 2.052], [-5.804, 9.673, 2.052], [1.935, 5.804, 2.052], [-1.935, 3.869, 3.42], [-1.935, 7.738, 3.42], [-1.935, 11.608, 3.42], [-5.804, 7.738, 3.42], [-5.804, 11.608, 3.42], [1.935, 7.738, 3.42], [0.0, 0.0, 4.788], [0.0, 3.869, 4.788], [0.0, 7.738, 4.788], [-3.869, 3.869, 4.788], [-3.869, 7.738, 4.788], [-3.869, 11.608, 4.788], [-0.038, 1.926, 6.185], [0.025, 5.799, 6.156], [0.053, 9.674, 6.186], [-3.934, 5.788, 6.112], [-3.842, 9.679, 6.178], [-3.904, 13.564, 6.171], [-1.976, 5.648, 7.404], [-5.814, 9.671, 7.496], [-5.838, 5.856, 7.496], [-1.878, 9.688, 7.528], [1.92, 5.906, 7.618], [1.936, 9.643, 7.676], [-2.049, 7.636, 8.622], [-5.655, 11.62, 8.809], [-1.975, 3.866, 8.959], [-6.02, 7.932, 9.183], [1.987, 7.761, 9.191], [-1.518, 11.24, 9.422], [-5.627, 5.721, 9.82], [0.094, 4.09, 10.079], [-0.368, 7.271, 10.176], [-3.273, 9.428, 10.32], [-4.013, 12.859, 10.385], [-3.062, 6.443, 10.559], [-3.903, 15.381, 10.563], [-3.554, 3.992, 10.75], [-5.283, 10.901, 11.182], [-4.934, 7.918, 11.197], [1.058, 8.949, 11.295], [1.583, 6.081, 11.256], [-2.386, 11.349, 11.634], [-1.133, 5.429, 11.827], [-0.294, 2.442, 11.911], [-1.895, 8.329, 12.035], [-5.341, 5.844, 12.567], [-0.466, 10.273, 12.714], [-6.089, 9.14, 12.841], [0.936, 4.334, 12.818], [0.166, 7.299, 12.89], [2.868, 6.456, 13.335], [-2.819, 4.755, 13.404], [-4.216, 11.105, 13.438], [-3.652, 7.932, 13.616], [1.965, 9.456, 13.566], [-2.994, 13.058, 14.39], [0.084, 0.623, 14.481], [-0.751, 3.852, 14.517], [-1.528, 6.789, 14.555], [-2.256, 9.974, 14.45], [2.011, 4.618, 15.047], [1.261, 7.551, 15.085], [0.455, 10.669, 15.048], [-4.181, 5.981, 15.0], [-5.013, 9.342, 15.095], [0.695, 2.571, 16.048], [-0.035, 5.606, 16.097], [-0.821, 8.673, 16.017], [-1.589, 11.771, 16.023], [-6.183, 7.15, 16.003], [-4.059, 12.772, 16.801], [2.907, 8.107, 16.832], [-1.77, 3.471, 16.822], [-2.553, 6.546, 16.82], [-3.29, 9.677, 16.808], [-5.348, 10.754, 17.778], [1.64, 6.085, 17.791], [0.845, 9.183, 17.767], [-3.796, 4.522, 17.765], [-4.563, 7.642, 17.744], [-0.32, 2.216, 18.376], [-1.088, 5.322, 18.394], [-1.86, 8.409, 18.359], [-2.628, 11.511, 18.356], [-3.391, 14.595, 18.361], [0.954, 4.247, 19.338], [0.191, 7.35, 19.331], [-0.586, 10.435, 19.33], [-5.219, 5.798, 19.32], [-6.01, 8.891, 19.314], [-4.303, 11.024, 20.088], [2.665, 6.361, 20.114], [1.886, 9.469, 20.127], [-2.758, 4.84, 20.118], [-3.529, 7.939, 20.099], [-3.019, 13.03, 21.057], [0.068, 0.634, 21.066], [-0.717, 3.764, 21.068], [-1.486, 6.892, 21.064], [-2.259, 9.985, 21.06], [2.0, 4.511, 21.668], [1.229, 7.626, 21.683], [0.46, 10.754, 21.689], [-4.185, 6.095, 21.674], [-4.972, 9.187, 21.654], [0.693, 2.484, 22.595], [-0.05, 5.604, 22.595], [-0.797, 8.735, 22.611], [-1.564, 11.815, 22.634], [-6.231, 7.141, 22.613], [-4.061, 12.75, 23.372], [2.877, 8.098, 23.41], [-1.732, 3.496, 23.428], [-2.504, 6.617, 23.376], [-3.294, 9.656, 23.366], [-5.362, 10.693, 24.31], [1.622, 6.028, 24.357], [0.849, 9.238, 24.385], [-3.805, 4.608, 24.451], [-4.571, 7.592, 24.374], [-0.328, 2.157, 25.005], [-1.117, 5.362, 24.935], [-1.863, 8.452, 24.95], [-2.627, 11.493, 24.935], [-3.44, 14.568, 24.98]]}}], "notes_on_the_results": {"notes": ["in cell 1 the two interfaces together are rich in the semiconductor's anions, as the search could choose among a face's endings and add atoms; a real contact with fewer to draw on could have another barrier", "in 1 of its 2 cells the two crystals have mixed, so the interface isn't abrupt: the barrier there is that of the mixed layer found, and not of the contact's own crystal and face, and the interface energy includes the heat of that reaction, as far as this thin cell and short search let it go", "the search could add or remove atoms at the chemical potentials given, as if from a reservoir, and the interface energy includes what that gained; had the two crystals been their only source, with pure elements left over, the same cells would give 1.89 J/m², or less if those elements reacted in turn", "the learned potential has this contact's own cell up to 4% from r²SCAN's, so its choice of cells, and the strain energy that the interface energy rests on, are less sure"]}, "run_times": ["structure search with the learned potential PET-MAD, 3 runs (207 to 216 atoms): 667 to 1,804 s each on 16 vCPUs (AMD EPYC, Intel Xeon).", "r²SCAN relaxation in our DFT code, 2 runs (207 to 214 atoms): 585 to 613 s each on 16 vCPUs (AMD EPYC).", "r²SCAN single point in our DFT code (214 atoms): 431 s on 60 vCPUs (AMD EPYC).", "r²SCAN single point in our DFT code (207 atoms): 266 s on 60 vCPUs (Intel Xeon)."]}